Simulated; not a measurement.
{"formula": "Sc8FeBi2", "space_group": "Immm", "property": "orbital make-up of the electronic states", "method": {"name": "r²SCAN, with Löwdin's projections of the states", "program": "our DFT code", "known_error": "In our tests on 61 crystals, our DFT code and VASP agreed within 0.05 eV on a centre and 1 point on a share nine times in ten, but another choice of orbitals often changes a share by 10 to 60% of itself, and typically moves a centre by 0.1 eV, or by 0.3 for an early metal's d and 0.7 for a metal's p."}, "notes": ["Our DFT code projects the states on free atoms' orbitals, made orthogonal by Löwdin's method, and our own script averages over energy, so counts and shares are approximate.", "A shell's centre is the mean energy of the middle 80% of its filled states, over all its element's atoms, and its marks are the means around their 10% and 90% points. Its count includes its share of the bonds, so a formally empty shell has one too.", "Energies are from the Fermi level, and states are counted down to −12 eV, or −17 for Sc 3d, Bi 6s and Bi 6p. A shell may have gaps between its marks, so its centre is a mean and needn't be a level. Weight in a distant band can pull a mark far out, and the centre too.", "Densities of states are of both spins, and are converged to about 5%, except beside narrow peaks and in dips. Those at the Fermi level are averaged over about 0.1 eV, so beside a steep edge they take in its tail.", "The rest of the states lies in shells that aren't named, such as most elements' outer s, or in no orbital, as between the atoms. Most metals' empty p shells aren't projected on, so their neighbours' counts and shares take in part of that weight.", "The d shell of Sc is wide enough to take in part of the neighbours' states, so its weight in the filled states and at the Fermi level can be too high.", "These states are calculated without spin–orbit coupling, which would split Bi 6p.", "The remaining notes are on the crystal's structure and ground state.", "r²SCAN puts the magnetic metals Cr, Fe and Co too low in energy beside many of their compounds, so one that has been made can seem unstable, most of all where that element is among its competing phases."], "caution": "The crystal's structure or ground state is in some doubt; see the notes after the results.", "structure": {"cell": {"a": 5.131, "b": 6.548, "c": 14.68}, "sites": [["Sc", "4g", 0, 0.2401, 0], ["Sc", "4i", 0, 0, 0.1857], ["Sc", "8l", 0, 0.237, 0.3831], ["Fe", "2b", 0, 0.5, 0.5], ["Bi", "4j", 0.5, 0, 0.3126]], "relaxed_in": "r²SCAN", "starting_structure": "a calculated one from the Alexandria database"}, "values": {"filled_shells": {"Sc 3d": {"electrons_per_atom": 2.0, "centre_eV": -1.42, "lower_mark_eV": -3.6, "upper_mark_eV": -0.3}, "Fe 3d": {"electrons_per_atom": 7.0, "centre_eV": -1.81, "lower_mark_eV": -2.3, "upper_mark_eV": -1.1}, "Bi 6s": {"electrons_per_atom": 1.7, "centre_eV": -11.87, "lower_mark_eV": -12.1, "upper_mark_eV": -10.4}, "Bi 6p": {"electrons_per_atom": 4.0, "centre_eV": -3.67, "lower_mark_eV": -5.0, "upper_mark_eV": -2.2}}, "states_at_the_fermi_level_per_eV_per_atom": 0.74, "mean_states_per_eV_per_atom_in_ranges_from_the_fermi_level": {"−1.5 to 0 eV": 0.79, "−0.3 to 0 eV": 0.68, "0 to 0.3 eV": 0.94, "0 to 1.5 eV": 1.26}, "shares_at_the_fermi_level_percent": {"Sc 3d": 82, "Fe 3d": 5, "Bi 6p": 2, "the rest": 11}, "states_at_the_fermi_level_per_eV_per_atom_of_its_element": {"Sc 3d": 0.84, "Fe 3d": 0.37, "Bi 6s": 0.009, "Bi 6p": 0.097}}, "ground_state": {"method": "r²SCAN", "program": "our DFT code", "energy_above_hull_meV_per_atom": 144, "magnetic_order": "antiferromagnetic", "kind_of_order_is_decided_in_this_method": false}, "notes_on_the_results": {"notes": ["Within 1.5 eV of the Fermi level the density of states, per eV and atom and averaged over about 0.1 eV, is highest (1.51) at +1.45 eV. Within 1.5 eV of the Fermi level it is lowest (0.29) at −1.00 eV.", "The remaining notes are on the crystal's structure and ground state.", "The magnetic order is undecided, since the lowest states are too close to rank with confidence. DFT often gives a metal weak moments that the real one lacks, so this one's may not be real."]}, "run_times": {"this_property": ["Our DFT code, r²SCAN single point with density of states (22 atoms, 144 k-points, 847-point k-mesh for the density of states, spin-polarised): 14 min on 32 vCPUs (Intel Xeon).", "Our DFT code, r²SCAN single point with density of states, 2 runs (22 atoms, 486 k-points, 847-point k-mesh for the density of states, spin-polarised): 10 to 26 min each on 16 vCPUs.", "Together these used 17 vCPU-hours."]}}